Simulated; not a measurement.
{"formula": "TiRhAl", "space_group": "P6_3/mmc", "property": "relaxed structure and formation energy", "method": {"name": "r²SCAN", "program": "dft", "known_error": "On alloys and other crystals with few anions or none in our tests, it missed measured formation enthalpies by 0.05 eV per atom and volumes by 1.5% on average. Its competing phases and elements may have used any of our builds. Put on one zero, their energies agreed within 0.13 meV per atom in nine of ten, but about one magnetic run in fifty ended in another state."}, "notes": ["A learned potential took the relaxation's first steps, and DFT finished it. No distortion of lower symmetry was looked for, except any that an order of spins or orbitals brings, so the crystal may be unstable against one.", "The hull is built from a list of measured and predicted phases of these elements, in the same method. Most of those were relaxed by a learned potential and then loosely by DFT, which in a few left the potential's cell as it was.", "In our tests the cohesive energies of 22 transition metals missed by 0.4 eV per atom on average, and a compound carries its elements' errors in proportion.", "The states at the Fermi level are averaged over about 0.1 eV.", "The formation energy is relative to ω-Ti (lower in r²SCAN than its usual form), fcc Rh and fcc Al.", "Our list of phases has no other structure of this formula, so none was compared."], "caution": "Some of these results are doubtful; see the notes after them.", "values": {"formation_energy_eV_per_atom": -0.827, "energy_above_hull_meV_per_atom": 70, "cohesive_energy_eV_per_atom": 5.4, "band_gap_eV": 0.0, "states_at_fermi_level_per_eV_per_atom": 0.42, "unenhanced_sommerfeld_coefficient_mJ_per_K2_per_mol_of_atoms": 0.99, "density_g_per_cm3": 6.7, "volume_Å3_per_atom": 14.68, "magnetic_order": "antiferromagnetic", "kind_of_order_is_decided_in_this_method": true, "net_moment_μB_per_formula_unit": 0.0, "dimensions_of_bonding": 3, "is_polar": false, "nearest_neighbours_Å": {"Rh–Al": 2.54, "Ti–Ti": 2.62}, "neighbours": {"Ti": "2 Ti at 2.62 Å, 6 Rh at 2.86 Å and 6 Al at 2.86 Å", "Rh": "5 Al (3 at 2.54 and 2 at 2.62 Å) and 6 Ti at 2.86 Å", "Al": "5 Rh (3 at 2.54 and 2 at 2.62 Å) and 6 Ti at 2.86 Å"}, "shortest_distances_of_other_pairs_Å": {"Rh–Rh": 3.65, "Al–Al": 3.65}, "lowest_mixture_of_other_formulas": [{"formula": "Ti13Rh8Al9", "space_group": "R3m", "share_of_atoms": 0.714, "formation_energy_eV_per_atom": -0.801, "structure_is_by_analogy": true}, {"formula": "RhAl", "space_group": "Pm-3m", "share_of_atoms": 0.191, "formation_energy_eV_per_atom": -1.167, "structure_is_from": "the Materials Project"}, {"formula": "Rh2TiAl", "space_group": "I4/mmm", "share_of_atoms": 0.095, "formation_energy_eV_per_atom": -1.077, "structure_is_from": "OQMD"}], "energy_above_that_mixture_meV_per_atom": 70}, "structure": {"cell": {"a": 4.402, "c": 5.247}, "sites": [["Ti", "2a", 0, 0, 0], ["Rh", "2c", "1/3", "2/3", 0.25], ["Al", "2d", "1/3", "2/3", 0.75]], "relaxed_in": "r²SCAN", "before_relaxation": {"source": "a calculated one from the Alexandria database", "space_group": "P6_3/mmc", "cell": {"a": 4.435, "c": 5.239}, "sites": [["Ti", "2a", 0, 0, 0], ["Rh", "2c", "1/3", "2/3", 0.25], ["Al", "2d", "1/3", "2/3", 0.75]]}}, "notes_on_the_results": {"notes": ["DFT often gives a metal weak moments that the real one lacks, so this one's may not be real.", "In its magnetic order, a distortion shifts atoms by up to 0.02 Å, which is averaged out in the structure that is given."]}, "run_times": {"relaxation_and_ground_state": ["The learned potential PET-MAD, first guess at the structure, which DFT may not use (6 atoms): 15 s on 4 vCPUs (AMD EPYC).", "r²SCAN single point, 9 runs: from 4 s (6 atoms, 448 k-points, light settings) to 22 s (12 atoms, 224 k-points, spin-polarised, light settings) on 4 vCPUs (AMD EPYC), summing to 98 s.", "r²SCAN single point, 4 runs (12 atoms, spin-polarised): from 12 s (256 k-points, light settings) to 42 s (864 k-points) on 16 vCPUs (AMD EPYC), summing to 89 s.", "r²SCAN relaxation, 4 runs (spin-polarised): from 8 s (6 atoms, 567 k-points, 4 steps) to 62 s (12 atoms, 864 k-points, 6 steps) on 16 vCPUs (AMD EPYC), summing to 1.7 min.", "r²SCAN single point, 2 runs (spin-polarised, light settings): 22 s (6 atoms, 448 k-points) and 28 s (12 atoms, 224 k-points) on 4 vCPUs (AMD EPYC).", "r²SCAN single point with band energies (12 atoms, 864 k-points, bands at 228 k-points, spin-polarised): 50 s on 16 vCPUs (AMD EPYC).", "Together these used 75 vCPU-minutes."]}}